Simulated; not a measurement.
{"formula": "NaGaSi2O6", "space_group": "C2/c", "property": "elastic stiffness", "method": {"name": "r²SCAN, from the stresses under strains of about 1% with the atoms relaxed, at 0 K", "program": "dft", "known_error": "In our tests of r²SCAN on semiconductors and insulators without moments, the bulk modulus was typically 6% from the measured one (167 crystals), and the shear modulus 4%, mostly too high (57)."}, "notes": ["The constants are the independent ones, in Voigt's notation, with x along a and y in the plane of a and b.", "The first three moduli are a polycrystal's, as Hill's means of Reuss's and Voigt's bounds, and they give the sound speeds and the Debye temperature. The hydrostatic bulk modulus is a single crystal's, in the limit of zero pressure. The minimum conductivity is Cahill's estimate of what vibrations alone would carry in the same solid fully disordered, at high temperature, and isn't the crystal's.", "An elastically stable crystal can still have unstable vibrations.", "The remaining notes are on the crystal's structure and ground state.", "The gap in r²SCAN is typically 20 to 30% too narrow, by our tests."], "values": {"bulk_modulus_GPa": 129, "shear_modulus_GPa": 74.6, "young_modulus_GPa": 188, "poisson_ratio": 0.26, "elastically_stable": true, "elastic_constants_GPa": {"C11": 226, "C12": 77.0, "C13": 68.4, "C22": 217, "C23": 84.3, "C33": 289, "C44": 82.7, "C55": 60.3, "C66": 72.0, "C15": 23.5, "C25": 15.3, "C35": 4.3, "C46": 11.6}, "density_g_per_cm3": 3.89, "hydrostatic_bulk_modulus_GPa": 127, "bulk_modulus_bounds_GPa": [127, 132], "shear_modulus_bounds_GPa": [72.7, 76.5], "universal_anisotropy_index": 0.31, "bulk_over_shear_modulus": 1.74, "young_moduli_along_x_y_z_GPa": [187, 176, 248], "linear_compressibilities_along_x_y_z_per_TPa": [3.07, 2.92, 1.91], "longitudinal_sound_speed_km_per_s": 7.67, "transverse_sound_speed_km_per_s": 4.38, "mean_sound_speed_km_per_s": 4.87, "debye_temperature_K": 663, "minimum_lattice_thermal_conductivity_W_per_m_K": 1.9}, "measured": ["Measured: bulk modulus 122 GPa (clinopyroxene, 300 K)."], "structure": {"cell": {"a": 9.566, "b": 8.696, "c": 5.277, "beta": 107.73}, "sites": [["Na", "4e", 0, 0.2001, 0.25], ["Ga", "4e", 0, 0.5976, 0.25], ["Si", "8f", 0.2087, 0.0913, 0.7668], ["O", "8f", 0.1121, 0.4215, 0.1341], ["O", "8f", 0.1408, 0.2592, 0.6965], ["O", "8f", 0.1472, 0.0098, 0.9914]], "relaxed_in": "r²SCAN", "starting_structure": "a measured one from the Crystallography Open Database"}, "ground_state": {"method": "r²SCAN", "program": "dft", "energy_above_hull_meV_per_atom": 0, "magnetic_order": "none"}, "run_times": {"this_property": ["r²SCAN relaxation in a fixed cell for the elastic constants, 9 runs (20 atoms, 90 k-points): from 9 s (2 steps) to 21 s (5 steps) on 16 vCPUs (AMD EPYC), summing to 2.4 min."]}}